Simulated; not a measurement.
{"material": "amorphous SiO₂/largely crystalline HfO₂ with an oxide layer of 50% Ce and 50% Te", "family": "dipole layers between amorphous silica and largely crystalline hafnia", "design": {"dopant": "Ce", "codopant": "Te", "share": 50}, "added_cations_1e14_per_cm2": {"Ce": 3.63, "Te": 3.63}, "method": "Learned potentials made this structure. NEP89 quenched the two films, and PET-MAD relaxed them, and then, with every mass set to 25 u, melted the middle of the stack at 5000 K, held it at 3200 K for 4.5 ps, cooled it to 1400 K in 9 ps and then to 100 K, and relaxed it. r²SCAN at 500 eV (PAW, Γ point, dipole correction) then relaxed it for up to 12 steps, towards 0.12 eV/Å. Atoms tagged 0 stayed where the potentials put them, and those tagged 2 moved as one body. The undoped stacks' and crystalline oxides' values were calculated beforehand in the DFT code, with the same PAW files. A threshold shift is the vacuum step of a blank, which is the same stack with a layer of HfO₂, less this stack's.", "check_against_measurements": "This method missed its check: for six elements, differences between mean shifts were 0.32 V off, where 0.25 was allowed and predicting no change gives 0.44. That supports a large change's direction, and not its size. The other quantities are unchecked. No measured shift was compared for Ce. No measured shift was compared for Te.", "limits": "There is no silicon channel, gate metal or fixed charge, and the layer was put at the interface by hand. The potentials have no explicit long-range electrostatics. PET-MAD's energies favour large dipoles more than r²SCAN's do, so it probably exaggerates differences between layers. The slab's free faces can set its gap. The melt's height is fixed by an assumed volume for each oxide, which the added thickness mostly repeats.", "note": "This is one small glass. Its step scatters from glass to glass by 0.6 to 1.2 V, depending on the layer, so only the mean of many is a prediction. A state's shares are as the DFT code divides it among the atoms, and another division would give other shares.", "zero_of_the_shifts": "The blank only adds HfO₂ to HfO₂, which should shift nothing, yet its vacuum step lies 0.26 ± 0.05 V from that of the stack with no layer, for an unknown cause. So the zero of these shifts is unsure by about that much, and those from the blank were mostly more negative than the measured ones.", "threshold_shift_of_all_cells_V": {"mean": -0.607, "standard_error": 0.07, "cells": 121, "mean_from_the_stack_with_no_layer": -0.352}, "r2SCAN": {"vacuum_step_hafnia_less_silica_eV": -0.784, "slab_gap_eV": 0.957, "highest_filled_state_shares": {"Si": 0.0, "O": 0.95, "Hf": 0.05, "Ce": 0.0, "Te": 0.0}, "lowest_empty_state_shares": {"Si": 0.0, "O": 0.04, "Hf": 0.0, "Ce": 0.95, "Te": 0.0}, "threshold_shift_V": -1.308, "largest_force_left_eV_per_angstrom": 0.08, "dopants": {"Ce": {"effective_coordination_number": 5.57, "oxygen_bond_angstrom": 2.242, "share_of_its_oxygens_on_Si": 0.25, "share_of_its_oxygens_on_Hf": 0.6}, "Te": {"effective_coordination_number": 3.02, "oxygen_bond_angstrom": 1.889, "share_of_its_oxygens_on_Si": 0.27, "share_of_its_oxygens_on_Hf": 0.27}}, "Si_O_Si_bridges": 43, "oxygens_on_one_Si": 10, "O_O_bonds": 0}, "structure_from_the_learned_potentials": {"cell_angstrom": [10.5, 10.5, 30.0], "elements": "Si O Si Si Si O O O O Si O O Si O O O O O Si O O Si O O Si Si O Si O Si O O O O Si O O Si O Si O O O Si Si O Si Si Si O Si O O O Si O O O O O O O O Si O O O O O Si O O O Hf Hf Hf Hf Hf Hf O Hf O Hf O O O O O Hf Hf O O O O Hf O O O Hf O O O O O Hf O O O O Hf Hf Hf Hf O O O O O O O O Hf O Hf O O O Hf O O O O Hf O O O O Hf O Hf O O Hf O O O Ce O O Te O Ce Te O Ce O O O O Ce Te Te O O O O O O", "tags": "111101100011101111100011001001100010010001111001001111000110010000110111121221211111212122211222211112121211212212112211112112211122112222221222111111111111111111111111", "positions_angstrom": [[8.769, 8.661, 12.033], [8.868, 7.873, 17.222], [6.086, 7.561, 11.82], [2.167, 7.041, 9.573], [8.864, 7.868, 6.488], [8.41, 10.231, 11.906], [3.429, 5.113, 12.495], [5.533, 2.681, 6.825], [7.373, 4.471, 6.185], [2.384, 2.802, 9.041], [2.565, 9.847, 12.533], [3.391, 8.239, 15.165], [4.916, 4.81, 11.932], [10.433, 10.126, 8.716], [3.908, 9.794, 10.147], [8.872, 1.333, 9.899], [8.969, 8.081, 10.5], [3.332, 1.8, 9.864], [7.834, 7.452, 9.526], [9.747, 3.645, 5.536], [7.304, 3.575, 8.629], [9.928, 2.061, 5.916], [1.38, 2.674, 16.959], [10.045, 8.363, 12.929], [4.35, 5.27, 8.945], [6.373, 3.944, 7.336], [2.373, 7.856, 10.962], [0.784, 9.171, 7.704], [3.167, 4.187, 8.826], [2.043, 4.957, 13.368], [9.484, 4.26, 10.443], [6.188, 0.344, 5.806], [8.029, 0.079, 7.652], [1.421, 7.861, 8.389], [0.586, 4.434, 10.685], [2.064, 2.247, 7.577], [4.922, 0.519, 8.159], [6.169, 1.948, 12.124], [10.311, 8.581, 6.567], [8.949, 4.845, 6.318], [3.718, 6.763, 9.024], [10.387, 2.513, 14.717], [7.392, 8.029, 12.645], [8.517, 4.548, 9.178], [4.508, 0.715, 9.717], [1.906, 10.106, 7.02], [2.13, 1.106, 6.444], [8.886, 1.205, 11.506], [5.07, 1.144, 6.659], [5.334, 5.141, 7.676], [3.414, 9.019, 11.462], [4.722, 8.353, 12.174], [5.652, 1.183, 10.787], [7.736, 5.861, 9.631], [7.746, 10.481, 6.046], [3.649, 1.097, 5.86], [9.071, 6.394, 5.813], [5.052, 4.839, 10.326], [5.409, 3.346, 12.432], [9.815, 1.931, 7.545], [0.899, 1.515, 5.445], [6.03, 0.941, 13.432], [9.45, 4.824, 7.875], [9.256, 0.728, 8.484], [8.181, 7.773, 7.973], [7.981, 8.925, 5.606], [0.959, 4.368, 12.265], [7.754, 2.257, 12.015], [8.751, 1.072, 5.329], [10.332, 2.85, 16.333], [6.397, 7.848, 10.223], [1.232, 5.766, 9.992], [8.073, 10.282, 15.295], [6.995, 9.193, 24.242], [5.233, 7.661, 19.287], [8.745, 6.609, 23.143], [5.243, 1.357, 23.141], [3.466, 4.998, 20.511], [5.243, 6.606, 23.144], [1.699, 6.354, 20.995], [6.993, 4.954, 20.51], [3.36, 1.131, 18.994], [8.765, 2.334, 19.249], [6.984, 8.841, 19.044], [1.742, 10.488, 24.612], [8.715, 3.809, 20.769], [10.498, 5.2, 22.664], [1.748, 3.828, 20.747], [10.494, 9.196, 24.243], [1.743, 6.607, 23.148], [10.491, 10.45, 22.659], [0.122, 8.892, 18.87], [6.993, 6.342, 19.079], [3.492, 10.445, 22.657], [10.494, 3.943, 24.245], [6.995, 2.47, 22.853], [1.742, 2.794, 24.668], [5.243, 6.351, 21.002], [8.63, 7.628, 19.305], [7.108, 1.015, 18.934], [8.76, 6.335, 20.989], [8.745, 8.044, 24.67], [8.794, 9.084, 20.746], [5.243, 10.486, 24.613], [6.99, 10.221, 20.525], [10.495, 7.726, 22.853], [3.251, 3.775, 18.678], [4.38, 5.471, 15.916], [8.742, 10.486, 24.617], [3.483, 10.248, 20.522], [8.745, 1.358, 23.142], [3.494, 9.193, 24.241], [0.022, 10.204, 20.557], [1.744, 8.047, 24.671], [5.185, 3.864, 20.585], [1.735, 9.054, 20.874], [6.996, 10.443, 22.657], [3.493, 7.719, 22.855], [5.254, 1.094, 20.932], [10.444, 3.55, 19.01], [0.69, 0.063, 14.624], [2.963, 4.202, 16.556], [10.493, 2.478, 22.85], [1.659, 2.407, 19.273], [10.446, 6.355, 18.987], [6.995, 7.72, 22.854], [8.741, 5.236, 24.614], [1.8, 7.656, 19.417], [1.719, 1.122, 20.979], [0.576, 8.406, 15.997], [5.244, 2.794, 24.667], [3.49, 5.193, 22.661], [10.441, 4.948, 20.532], [5.208, 9.104, 20.764], [6.991, 5.194, 22.659], [3.493, 2.47, 22.854], [5.242, 5.235, 24.617], [3.492, 3.942, 24.244], [8.745, 2.794, 24.67], [1.741, 1.359, 23.139], [1.431, 6.319, 13.976], [5.244, 8.045, 24.668], [6.994, 3.942, 24.242], [1.744, 5.237, 24.624], [3.402, 8.881, 18.988], [5.466, 0.058, 15.993], [5.288, 2.378, 19.0], [1.794, 5.731, 17.024], [10.312, 1.494, 12.167], [4.953, 7.247, 15.513], [5.876, 6.037, 12.372], [9.795, 9.872, 16.828], [3.621, 0.705, 16.244], [8.768, 1.118, 20.956], [10.396, 6.328, 16.571], [9.24, 1.862, 17.038], [9.737, 4.354, 16.331], [3.482, 6.416, 19.122], [1.118, 3.093, 9.954], [1.461, 8.495, 13.917], [1.149, 1.598, 13.602], [6.845, 1.147, 15.179], [3.23, 1.234, 14.545], [7.111, 3.578, 18.859], [4.355, 2.441, 16.681], [5.252, 7.789, 17.238], [2.302, 3.962, 14.615], [0.043, 0.978, 18.99]]}, "structure_after_r2SCAN": {"cell_angstrom": [10.5, 10.5, 30.0], "elements": "Si O Si Si Si O O O O Si O O Si O O O O O Si O O Si O O Si Si O Si O Si O O O O Si O O Si O Si O O O Si Si O Si Si Si O Si O O O Si O O O O O O O O Si O O O O O Si O O O Hf Hf Hf Hf Hf Hf O Hf O Hf O O O O O Hf Hf O O O O Hf O O O Hf O O O O O Hf O O O O Hf Hf Hf Hf O O O O O O O O Hf O Hf O O O Hf O O O O Hf O O O O Hf O Hf O O Hf O O O Ce O O Te O Ce Te O Ce O O O O Ce Te Te O O O O O O", "tags": "111101100011101111100011001001100010010001111001001111000110010000110111121221211111212122211222211112121211212212112211112112211122112222221222111111111111111111111111", "positions_angstrom": [[8.725, 8.721, 12.047], [8.706, 8.281, 17.004], [6.069, 7.59, 11.806], [2.169, 7.044, 9.562], [8.864, 7.868, 6.488], [8.347, 10.283, 11.899], [3.403, 5.182, 12.356], [5.533, 2.681, 6.825], [7.373, 4.471, 6.185], [2.384, 2.802, 9.041], [2.55, 9.91, 12.446], [3.368, 8.389, 14.999], [4.91, 4.851, 11.891], [10.433, 10.126, 8.716], [3.94, 9.781, 10.116], [8.829, 1.347, 9.877], [8.95, 8.117, 10.523], [3.313, 1.785, 9.861], [7.836, 7.47, 9.531], [9.747, 3.645, 5.536], [7.304, 3.575, 8.629], [9.928, 2.061, 5.916], [1.152, 2.982, 16.801], [9.966, 8.453, 12.999], [4.35, 5.27, 8.945], [6.373, 3.944, 7.336], [2.364, 7.868, 10.94], [0.784, 9.171, 7.704], [3.167, 4.187, 8.826], [2.017, 5.1, 13.231], [9.464, 4.25, 10.424], [6.188, 0.344, 5.806], [8.029, 0.079, 7.652], [1.421, 7.861, 8.389], [0.56, 4.454, 10.626], [2.064, 2.247, 7.577], [4.922, 0.519, 8.159], [6.131, 2.004, 12.098], [10.311, 8.581, 6.567], [8.949, 4.845, 6.318], [3.718, 6.763, 9.024], [10.213, 2.729, 14.565], [7.357, 8.067, 12.65], [8.503, 4.558, 9.168], [4.504, 0.718, 9.71], [1.906, 10.106, 7.02], [2.13, 1.106, 6.444], [8.832, 1.248, 11.483], [5.07, 1.144, 6.659], [5.334, 5.141, 7.676], [3.405, 9.033, 11.426], [4.696, 8.363, 12.162], [5.638, 1.223, 10.766], [7.744, 5.88, 9.634], [7.746, 10.481, 6.046], [3.649, 1.097, 5.86], [9.071, 6.394, 5.813], [5.1, 4.843, 10.295], [5.369, 3.394, 12.425], [9.815, 1.931, 7.545], [0.899, 1.515, 5.445], [5.98, 1.034, 13.422], [9.45, 4.824, 7.875], [9.256, 0.728, 8.484], [8.181, 7.773, 7.973], [7.981, 8.925, 5.606], [0.908, 4.448, 12.206], [7.716, 2.318, 11.986], [8.751, 1.072, 5.329], [10.118, 3.163, 16.157], [6.392, 7.867, 10.214], [1.211, 5.777, 9.932], [7.971, 10.529, 15.23], [6.768, 9.632, 24.031], [5.015, 8.058, 19.104], [8.518, 7.048, 22.932], [5.015, 1.796, 22.93], [3.238, 5.403, 20.312], [5.016, 7.045, 22.933], [1.465, 6.781, 20.774], [6.777, 5.362, 20.314], [3.123, 1.504, 18.786], [8.534, 2.75, 19.052], [6.766, 9.241, 18.844], [1.515, 10.927, 24.4], [8.499, 4.225, 20.577], [10.271, 5.639, 22.453], [1.522, 4.245, 20.539], [10.267, 9.634, 24.032], [1.516, 7.046, 22.936], [10.263, 10.888, 22.448], [-0.121, 9.285, 18.7], [6.796, 6.741, 18.878], [3.264, 10.883, 22.446], [10.267, 4.382, 24.034], [6.768, 2.909, 22.642], [1.514, 3.232, 24.457], [5.021, 6.778, 20.784], [8.404, 8.043, 19.114], [6.888, 1.42, 18.73], [8.556, 6.76, 20.772], [8.518, 8.483, 24.459], [8.566, 9.501, 20.544], [5.016, 10.924, 24.402], [6.769, 10.633, 20.321], [10.268, 8.165, 22.642], [3.057, 4.132, 18.5], [4.274, 5.681, 15.788], [8.514, 10.925, 24.406], [3.262, 10.65, 20.324], [8.518, 1.797, 22.931], [3.267, 9.632, 24.03], [-0.205, 10.62, 20.37], [1.516, 8.486, 24.46], [4.966, 4.291, 20.392], [1.521, 9.47, 20.652], [6.768, 10.882, 22.446], [3.266, 8.158, 22.644], [5.026, 1.518, 20.716], [10.217, 3.95, 18.808], [0.574, 0.288, 14.608], [2.789, 4.469, 16.402], [10.266, 2.916, 22.639], [1.43, 2.795, 19.082], [10.232, 6.744, 18.749], [6.768, 8.159, 22.643], [8.514, 5.674, 24.403], [1.588, 8.068, 19.206], [1.485, 1.541, 20.776], [0.566, 8.627, 15.997], [5.017, 3.232, 24.456], [3.263, 5.631, 22.45], [10.222, 5.357, 20.332], [4.989, 9.524, 20.56], [6.764, 5.633, 22.448], [3.266, 2.909, 22.642], [5.014, 5.674, 24.406], [3.265, 4.381, 24.033], [8.518, 3.233, 24.459], [1.514, 1.798, 22.928], [1.484, 6.513, 13.766], [5.017, 8.484, 24.456], [6.767, 4.38, 24.031], [1.516, 5.675, 24.413], [3.198, 9.278, 18.774], [5.383, 0.324, 15.993], [5.072, 2.783, 18.822], [1.563, 5.95, 16.78], [10.276, 1.532, 12.104], [4.918, 7.414, 15.369], [5.869, 6.065, 12.358], [9.741, 10.194, 16.658], [3.52, 0.913, 16.174], [8.553, 1.538, 20.744], [10.156, 6.615, 16.425], [9.002, 2.202, 16.857], [9.507, 4.654, 16.077], [3.246, 6.805, 18.905], [1.114, 3.102, 9.944], [1.447, 8.686, 13.888], [1.034, 1.808, 13.554], [6.742, 1.383, 15.149], [3.126, 1.3, 14.447], [6.898, 3.991, 18.669], [4.161, 2.691, 16.519], [5.104, 8.046, 17.059], [2.215, 4.096, 14.477], [-0.163, 1.358, 18.78]]}, "run_times": ["melt and quench of 2 cells with the learned potential PET-MAD, 64 runs (168 atoms): 3,313 to 7,117 s each on 4 vCPUs (AMD EPYC).", "r²SCAN relaxation, 127 runs (168 atoms): 425 to 18,325 s each on 16 vCPUs (AMD EPYC, Intel Xeon).", "HSE06 single point, 4 runs (168 atoms): 764 to 3,109 s each on 16 vCPUs (AMD EPYC, Intel Xeon)."]}